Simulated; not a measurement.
{"formula": "InGeTe2", "space_group": "R-3m", "property": "relaxed structure and formation energy", "method": {"name": "r²SCAN+rVV10", "program": "dft", "known_error": "On compounds with a large volume per atom in our tests, it missed measured formation enthalpies by 0.06 eV per atom and volumes by 1.7% on average. Its competing phases and elements may have used any of our builds. Put on one zero, their energies agreed within 0.13 meV per atom in nine of ten, but about one magnetic run in fifty ended in another state."}, "notes": ["A learned potential took the relaxation's first steps, and DFT finished it. No distortion of lower symmetry was looked for, except any that an order of spins or orbitals brings, so the crystal may be unstable against one.", "The values with spin–orbit coupling rest on a further run, with no atom moved. All the others leave it out.", "The hull is built from a list of measured and predicted phases of these elements, in the same method. Most of those were relaxed by a learned potential and then loosely by DFT, which in a few left the potential's cell as it was.", "The states at the Fermi level are averaged over about 0.1 eV.", "The formation energy is relative to fcc In, diamond Ge and trigonal Te.", "Our list of phases has no other structure of this formula, so none was compared.", "The relaxed crystal is itself among the listed phases, one from the Materials Project."], "values": {"formation_energy_eV_per_atom": -0.194, "energy_above_hull_meV_per_atom": 91, "cohesive_energy_eV_per_atom": 3.12, "band_gap_eV": 0.0, "states_at_fermi_level_per_eV_per_atom": 0.38, "unenhanced_sommerfeld_coefficient_mJ_per_K2_per_mol_of_atoms": 0.9, "density_g_per_cm3": 6.6, "volume_Å3_per_atom": 27.84, "magnetic_order": "none", "formation_energy_with_spin_orbit_eV_per_atom": -0.188, "band_gap_with_spin_orbit_eV": 0.0, "states_at_fermi_level_with_spin_orbit_per_eV_per_atom": 0.38, "dimensions_of_bonding": 3, "is_polar": false, "nearest_neighbours_Å": {"Ge–Te": 2.98, "In–Te": 3.08}, "neighbours": {"In": "6 Te at 3.08 Å [InTe₆ octahedron]", "Ge": "6 Te at 2.98 Å [GeTe₆ octahedron]", "Te": "3 Ge at 2.98 Å and 3 In at 3.08 Å"}, "lowest_mixture_of_other_formulas": [{"formula": "In2Te3", "space_group": "Cc", "share_of_atoms": 0.417, "formation_energy_eV_per_atom": -0.42, "structure_is_from": "our own calculations"}, {"formula": "InGeTe3", "space_group": "P-31m", "share_of_atoms": 0.417, "formation_energy_eV_per_atom": -0.266, "structure_is_by_analogy": true}, {"formula": "Ge", "share_of_atoms": 0.167}], "energy_above_that_mixture_meV_per_atom": 91}, "structure": {"cell": {"a": 4.283, "c": 21.024}, "sites": [["In", "3a", 0, 0, 0], ["Ge", "3b", 0, 0, 0.5], ["Te", "6c", 0, 0, 0.2459]], "relaxed_in": "r²SCAN+rVV10", "before_relaxation": {"source": "a calculated one from the Materials Project", "space_group": "R-3m", "cell": {"a": 4.342, "c": 21.306}, "sites": [["In", "3a", 0, 0, 0], ["Ge", "3b", 0, 0, 0.5], ["Te", "6c", 0, 0, 0.2455]]}}, "notes_on_the_results": {"notes": ["Through its 6 Te, In shares edges with 6 In and 6 Ge, and corners with 6 Ge. Through its 6 Te, Ge shares edges with 6 In and 6 Ge, and corners with 6 In.", "No moments survive from a start with parallel spins."]}, "run_times": {"relaxation_and_ground_state": ["The learned potential PET-MAD, first guess at the structure, which DFT may not use (4 atoms): 11 s on 4 vCPUs (AMD EPYC).", "r²SCAN+rVV10 single point, 3 runs (4 atoms): from 6 s (256 k-points, light settings) to 8 s (108 k-points, spin-polarised) on 4 vCPUs (AMD EPYC), summing to 21 s.", "r²SCAN+rVV10 relaxation (4 atoms, 392 k-points, 5 steps): 10 s on 4 vCPUs (AMD EPYC).", "r²SCAN+rVV10 relaxation (4 atoms, 2,048 k-points, 5 steps): 15 s on 16 vCPUs (AMD EPYC).", "r²SCAN+rVV10 single point with band energies (4 atoms, 500 k-points, bands at 213 k-points): 16 s on 4 vCPUs (AMD EPYC).", "r²SCAN+rVV10 single point with density of states (4 atoms, 1,323 k-points): 13 s on 4 vCPUs (AMD EPYC).", "r²SCAN+rVV10+SOC single point with density of states (4 atoms, 1,323 k-points): 17 s on 16 vCPUs (AMD EPYC).", "Together these used 13 vCPU-minutes."]}}